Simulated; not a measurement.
{"material": "amorphous SiO₂/largely crystalline HfO₂ with an oxide layer of 75% In and 25% Mg", "family": "dipole layers between amorphous silica and largely crystalline hafnia", "design": {"dopant": "Mg", "codopant": "In", "share": 75}, "added_cations_1e14_per_cm2": {"In": 5.44, "Mg": 1.81}, "method": "Learned potentials made this structure. NEP89 quenched the two films, and PET-MAD relaxed them, and then, with every mass set to 25 u, melted the middle of the stack at 5000 K, held it at 3200 K for 4.5 ps, cooled it to 1400 K in 9 ps and then to 100 K, and relaxed it. r²SCAN at 500 eV (PAW, Γ point, dipole correction) then relaxed it for up to 12 steps, towards 0.12 eV/Å. Atoms tagged 0 stayed where the potentials put them, and those tagged 2 moved as one body. The undoped stacks' and crystalline oxides' values were calculated beforehand in the DFT code, with the same PAW files. A threshold shift is the vacuum step of a blank, which is the same stack with a layer of HfO₂, less this stack's.", "check_against_measurements": "This method missed its check: for six elements, differences between mean shifts were 0.32 V off, where 0.25 was allowed and predicting no change gives 0.44. That supports a large change's direction, and not its size. The other quantities are unchecked. No measured shift was compared for In.", "limits": "There is no silicon channel, gate metal or fixed charge, and the layer was put at the interface by hand. The potentials have no explicit long-range electrostatics. PET-MAD's energies favour large dipoles more than r²SCAN's do, so it probably exaggerates differences between layers. The slab's free faces can set its gap. The melt's height is fixed by an assumed volume for each oxide, which the added thickness mostly repeats.", "note": "This is one small glass. Its step scatters from glass to glass by 0.6 to 1.2 V, depending on the layer, so only the mean of many is a prediction. A state's shares are as the DFT code divides it among the atoms, and another division would give other shares.", "zero_of_the_shifts": "The blank only adds HfO₂ to HfO₂, which should shift nothing, yet its vacuum step lies 0.26 ± 0.05 V from that of the stack with no layer, for an unknown cause. So the zero of these shifts is unsure by about that much, and those from the blank were mostly more negative than the measured ones.", "threshold_shift_of_all_cells_V": {"mean": -0.276, "standard_error": 0.065, "cells": 128, "mean_from_the_stack_with_no_layer": -0.012}, "r2SCAN": {"vacuum_step_hafnia_less_silica_eV": -2.196, "slab_gap_eV": 3.167, "highest_filled_state_shares": {"Si": 0.0, "O": 0.93, "Hf": 0.03, "In": 0.03, "Mg": 0.0}, "lowest_empty_state_shares": {"Si": 0.03, "O": 0.55, "Hf": 0.04, "In": 0.37, "Mg": 0.01}, "threshold_shift_V": 0.716, "largest_force_left_eV_per_angstrom": 0.116, "dopants": {"In": {"effective_coordination_number": 4.7, "oxygen_bond_angstrom": 2.117, "share_of_its_oxygens_on_Si": 0.42, "share_of_its_oxygens_on_Hf": 0.42}, "Mg": {"effective_coordination_number": 4.51, "oxygen_bond_angstrom": 2.055, "share_of_its_oxygens_on_Si": 0.2, "share_of_its_oxygens_on_Hf": 0.9}}, "Si_O_Si_bridges": 41, "oxygens_on_one_Si": 14, "O_O_bonds": 0}, "structure_from_the_learned_potentials": {"cell_angstrom": [10.5, 10.5, 29.0], "elements": "Si O Si O O O O O O Si O O Si O O O Si O O O Si O O O Si O O O O O Si O Si Si Si Si Si Si O O O O O Si Si O O O Si O O Si O Si Si O O Si O Si O O O O Si O O O O O Si O O Hf O O O O O O O O Hf Hf O Hf O O Hf O O O O O O O O O Hf Hf Hf Hf Hf Hf Hf O Hf O O O O O Hf Hf Hf Hf O O O Hf O O O Hf O O O Hf O O O O O Hf Hf O O O O Hf O Hf O O O In Mg In O O O O In O Mg O In In O O O O In", "tags": "0010100110000100011111110000010100001110001101101101011001100100011011102112212211121121212121122212121112211112112122112222112222121221121212211111111111111111111", "positions_angstrom": [[4.132, 8.754, 6.0], [2.688, 8.373, 5.299], [9.435, 8.286, 13.061], [7.721, 10.191, 6.362], [7.988, 8.666, 12.397], [3.812, 10.216, 6.608], [1.936, 1.716, 6.119], [4.13, 2.587, 10.318], [2.113, 0.785, 13.516], [5.612, 3.394, 6.712], [0.353, 2.418, 8.209], [10.269, 0.332, 6.715], [8.254, 7.881, 8.536], [9.277, 2.746, 10.397], [8.756, 3.938, 7.971], [3.432, 5.638, 8.419], [9.342, 2.672, 8.802], [1.886, 1.66, 11.026], [1.97, 6.602, 12.752], [6.686, 2.267, 10.394], [2.878, 7.724, 13.53], [5.646, 4.65, 10.677], [7.778, 3.964, 12.092], [2.14, 8.648, 14.641], [0.407, 1.832, 6.67], [3.043, 1.366, 8.388], [9.001, 9.326, 8.519], [4.945, 4.82, 6.289], [0.233, 7.231, 5.62], [3.534, 7.879, 9.839], [9.237, 6.753, 6.059], [5.762, 8.679, 10.982], [8.638, 3.799, 6.344], [2.546, 6.866, 9.044], [3.883, 5.871, 6.864], [1.753, 7.31, 6.146], [0.797, 6.504, 11.598], [9.139, 9.761, 16.604], [3.813, 10.422, 10.446], [9.83, 2.774, 5.843], [2.514, 5.866, 5.968], [5.71, 3.415, 8.317], [10.02, 9.629, 13.733], [1.732, 2.11, 12.636], [7.04, 8.724, 6.143], [9.194, 0.598, 15.66], [10.404, 7.845, 11.828], [8.46, 1.379, 8.324], [5.506, 3.24, 9.888], [8.068, 1.221, 12.289], [4.424, 7.41, 6.889], [7.063, 7.816, 11.374], [5.634, 8.903, 5.338], [6.37, 4.879, 12.102], [7.972, 2.478, 11.326], [9.16, 6.843, 7.682], [8.917, 5.226, 5.631], [3.145, 1.348, 10.034], [7.89, 7.413, 10.025], [3.354, 1.25, 6.82], [6.888, 8.104, 7.664], [10.417, 5.205, 11.764], [7.098, 3.296, 6.047], [4.581, 2.198, 6.308], [8.854, 0.055, 7.474], [0.238, 2.48, 13.169], [5.38, 8.508, 19.921], [1.863, 7.658, 7.766], [6.719, 6.445, 12.183], [3.582, 8.648, 12.406], [4.153, 8.916, 10.911], [8.114, 7.74, 5.396], [9.228, 1.574, 23.647], [9.454, 10.331, 19.7], [8.106, 4.826, 19.973], [6.418, 1.572, 23.697], [9.228, 5.076, 23.645], [5.698, 10.442, 18.338], [1.488, 3.323, 21.886], [3.984, 8.573, 23.648], [7.906, 6.766, 18.297], [0.204, 9.369, 16.732], [4.106, 6.951, 19.549], [0.023, 10.321, 23.274], [8.156, 8.507, 16.332], [4.194, 3.521, 19.569], [3.979, 1.579, 23.643], [2.846, 5.145, 19.956], [7.856, 1.574, 22.174], [8.051, 8.68, 20.039], [4.02, 6.822, 21.688], [8.359, 10.349, 17.959], [9.234, 8.575, 23.648], [5.28, 7.396, 17.682], [3.248, 1.596, 19.943], [3.976, 5.076, 23.649], [6.418, 5.072, 23.698], [4.013, 3.33, 21.688], [6.959, 4.769, 18.297], [5.273, 6.823, 23.274], [9.031, 6.479, 16.094], [2.607, 5.074, 22.172], [9.525, 3.239, 19.527], [9.52, 6.804, 19.518], [6.74, 8.643, 18.41], [6.739, 3.324, 21.884], [0.025, 6.823, 23.27], [5.346, 5.306, 19.437], [2.652, 10.326, 18.058], [8.26, 1.565, 20.082], [0.291, 1.346, 19.384], [9.265, 3.322, 21.69], [1.804, 1.683, 18.059], [1.03, 10.318, 14.807], [7.855, 5.074, 22.174], [4.07, 10.189, 19.539], [9.268, 10.322, 21.69], [1.169, 5.074, 23.695], [0.126, 5.093, 19.706], [1.561, 5.13, 18.035], [1.168, 1.572, 23.701], [6.425, 8.575, 23.7], [6.742, 10.322, 21.882], [5.268, 3.324, 23.272], [8.329, 3.152, 17.846], [9.266, 7.115, 14.185], [6.744, 6.825, 21.887], [5.276, 10.322, 23.272], [1.492, 10.324, 21.886], [4.018, 10.32, 21.691], [0.032, 8.596, 19.451], [9.268, 6.825, 21.688], [2.904, 3.384, 18.062], [2.611, 8.574, 22.174], [2.604, 1.574, 22.175], [5.817, 3.01, 18.542], [0.394, 3.38, 17.888], [1.494, 6.825, 21.88], [2.228, 5.231, 16.11], [0.019, 3.322, 23.274], [2.831, 8.598, 20.055], [7.86, 8.574, 22.175], [1.175, 8.572, 23.697], [10.448, 6.514, 17.596], [2.737, 3.347, 12.932], [9.88, 2.856, 16.1], [6.842, 1.5, 17.755], [3.367, 4.519, 14.38], [10.065, 4.865, 15.378], [2.68, 6.971, 18.035], [1.127, 1.494, 16.175], [5.559, 4.336, 13.383], [9.739, 4.286, 13.368], [6.45, 1.651, 15.724], [1.515, 8.628, 18.153], [7.424, 5.28, 16.331], [4.002, 6.483, 16.36], [7.784, 1.089, 14.231], [8.409, 3.092, 14.584], [3.934, 6.737, 14.311], [4.76, 4.535, 16.008], [1.416, 6.436, 10.097], [6.458, 3.718, 15.199]]}, "structure_after_r2SCAN": {"cell_angstrom": [10.5, 10.5, 29.0], "elements": "Si O Si O O O O O O Si O O Si O O O Si O O O Si O O O Si O O O O O Si O Si Si Si Si Si Si O O O O O Si Si O O O Si O O Si O Si Si O O Si O Si O O O O Si O O O O O Si O O Hf O O O O O O O O Hf Hf O Hf O O Hf O O O O O O O O O Hf Hf Hf Hf Hf Hf Hf O Hf O O O O O Hf Hf Hf Hf O O O Hf O O O Hf O O O Hf O O O O O Hf Hf O O O O Hf O Hf O O O In Mg In O O O O In O Mg O In In O O O O In", "tags": "0010100110000100011111110000010100001110001101101101011001100100011011102112212211121121212121122212121112211112112122112222112222121221121212211111111111111111111", "positions_angstrom": [[4.132, 8.754, 6.0], [2.688, 8.373, 5.299], [9.526, 8.271, 13.007], [7.721, 10.191, 6.362], [8.05, 8.621, 12.396], [3.812, 10.216, 6.608], [1.936, 1.716, 6.119], [4.16, 2.574, 10.331], [2.384, 0.698, 13.4], [5.612, 3.394, 6.712], [0.353, 2.418, 8.209], [10.269, 0.332, 6.715], [8.254, 7.881, 8.536], [9.31, 2.741, 10.396], [8.756, 3.938, 7.971], [3.432, 5.638, 8.419], [9.342, 2.672, 8.802], [1.922, 1.617, 10.988], [2.035, 6.547, 12.739], [6.707, 2.248, 10.373], [2.972, 7.677, 13.467], [5.697, 4.638, 10.666], [7.834, 3.916, 12.08], [2.241, 8.61, 14.573], [0.407, 1.832, 6.67], [3.043, 1.366, 8.388], [9.001, 9.326, 8.519], [4.945, 4.82, 6.289], [0.233, 7.231, 5.62], [3.556, 7.89, 9.793], [9.237, 6.753, 6.059], [5.811, 8.637, 10.972], [8.638, 3.799, 6.344], [2.546, 6.866, 9.044], [3.883, 5.871, 6.864], [1.753, 7.31, 6.146], [0.856, 6.472, 11.59], [9.471, 9.728, 16.523], [3.904, 10.419, 10.414], [9.83, 2.774, 5.843], [2.514, 5.866, 5.968], [5.71, 3.415, 8.317], [10.098, 9.636, 13.664], [1.887, 2.032, 12.599], [7.04, 8.724, 6.143], [9.53, 0.592, 15.611], [10.493, 7.835, 11.78], [8.46, 1.379, 8.324], [5.528, 3.23, 9.88], [8.124, 1.165, 12.225], [4.424, 7.41, 6.889], [7.112, 7.78, 11.372], [5.634, 8.903, 5.338], [6.445, 4.844, 12.077], [7.995, 2.439, 11.296], [9.16, 6.843, 7.682], [8.917, 5.226, 5.631], [3.196, 1.328, 10.011], [7.927, 7.382, 10.025], [3.354, 1.25, 6.82], [6.888, 8.104, 7.664], [10.462, 5.177, 11.734], [7.098, 3.296, 6.047], [4.581, 2.198, 6.308], [8.854, 0.055, 7.474], [0.399, 2.297, 13.244], [5.825, 8.436, 19.813], [1.863, 7.658, 7.766], [6.778, 6.41, 12.191], [3.617, 8.619, 12.336], [4.208, 8.901, 10.859], [8.114, 7.74, 5.396], [9.719, 1.519, 23.514], [9.922, 10.255, 19.571], [8.55, 4.787, 19.85], [6.91, 1.517, 23.564], [9.72, 5.022, 23.512], [6.12, 10.386, 18.232], [1.98, 3.268, 21.753], [4.476, 8.518, 23.515], [8.311, 6.697, 18.144], [0.532, 9.344, 16.638], [4.525, 6.901, 19.406], [0.514, 10.266, 23.141], [8.466, 8.494, 16.254], [4.599, 3.474, 19.428], [4.47, 1.524, 23.51], [3.288, 5.103, 19.838], [8.348, 1.519, 22.041], [8.514, 8.599, 19.908], [4.511, 6.767, 21.556], [8.744, 10.31, 17.891], [9.726, 8.52, 23.515], [5.638, 7.407, 17.542], [3.692, 1.54, 19.812], [4.467, 5.022, 23.516], [6.909, 5.017, 23.566], [4.505, 3.275, 21.555], [7.37, 4.697, 18.192], [5.764, 6.768, 23.141], [9.325, 6.402, 16.004], [3.099, 5.019, 22.039], [9.962, 3.177, 19.402], [9.94, 6.749, 19.374], [7.149, 8.587, 18.297], [7.23, 3.269, 21.752], [0.517, 6.768, 23.137], [5.761, 5.26, 19.283], [3.081, 10.27, 17.914], [8.722, 1.511, 19.964], [0.737, 1.279, 19.245], [9.756, 3.267, 21.558], [2.226, 1.617, 17.898], [1.202, 10.326, 14.668], [8.347, 5.019, 22.041], [4.499, 10.136, 19.402], [9.759, 10.267, 21.557], [1.661, 5.019, 23.562], [0.561, 5.042, 19.583], [1.941, 5.071, 17.899], [1.66, 1.517, 23.568], [6.916, 8.52, 23.567], [7.234, 10.267, 21.749], [5.76, 3.269, 23.139], [8.735, 3.094, 17.734], [9.433, 7.086, 14.116], [7.235, 6.77, 21.754], [5.767, 10.267, 23.139], [1.984, 10.269, 21.753], [4.51, 10.265, 21.558], [0.487, 8.53, 19.315], [9.76, 6.77, 21.555], [3.294, 3.33, 17.935], [3.103, 8.52, 22.041], [3.096, 1.519, 22.042], [6.221, 2.949, 18.422], [0.79, 3.316, 17.752], [1.986, 6.77, 21.747], [2.511, 5.197, 15.981], [0.51, 3.267, 23.141], [3.28, 8.546, 19.923], [8.352, 8.519, 22.042], [1.667, 8.517, 23.564], [10.812, 6.446, 17.459], [2.802, 3.331, 12.88], [10.206, 2.806, 15.989], [7.244, 1.441, 17.656], [3.584, 4.494, 14.274], [10.327, 4.803, 15.265], [3.071, 6.91, 17.904], [1.477, 1.429, 16.053], [5.645, 4.261, 13.351], [9.897, 4.142, 13.286], [6.734, 1.545, 15.67], [1.929, 8.583, 17.967], [7.698, 5.205, 16.217], [4.366, 6.461, 16.222], [8.072, 0.979, 14.18], [8.618, 3.008, 14.529], [4.095, 6.728, 14.196], [5.011, 4.493, 15.929], [1.45, 6.399, 10.094], [6.671, 3.61, 15.138]]}, "run_times": ["melt and quench of 2 cells with the learned potential PET-MAD, 64 runs (163 atoms): 2,043 to 5,865 s each on 4 vCPUs (AMD EPYC, Intel Xeon).", "r²SCAN relaxation, 128 runs (163 atoms): 87 to 713 s each on 16 vCPUs (AMD EPYC, Intel Xeon).", "HSE06 single point, 4 runs (163 atoms): 634 to 851 s each on 16 vCPUs (AMD EPYC, Intel Xeon)."]}